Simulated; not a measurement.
{"formula": "Sr2MnScO6", "space_group": "Fm-3m", "property": "orbital make-up of the electronic states", "method": {"name": "r²SCAN+U (U = 1.7 eV on Mn), with Löwdin's projections of the states", "program": "our DFT code", "known_error": "In our tests on eleven compounds of Cr to Ni, VASP's U, which acts on other orbitals than our DFT code's, gave the d states 1 to 9 points more of the valence edge, in one made the lowest empty state another band's, and moved the d states' centre up by up to 0.4 eV and the anion's p down by up to 0.6 in the five where those were compared, while another choice of orbitals often changes a share by 10 to 60% of itself."}, "notes": ["Our DFT code projects the states on free atoms' orbitals, made orthogonal by Löwdin's method, and our own script averages over energy, so counts and shares are approximate.", "A shell's centre is the mean energy of the middle 80% of its filled states, over all its element's atoms, and its marks are the means around their 10% and 90% points. Its count includes its share of the bonds, so a formally empty shell has one too.", "What a shell has below the lowest energy that is counted, as in the 2s bands of N, O and F, is left out, so its count can be short.", "Energies are from the Fermi level, and states are counted down to −12 eV. A shell may have gaps between its marks, so its centre is a mean and needn't be a level. Weight in a distant band can pull a mark far out, and the centre too.", "The U lowers the filled states of the shell that it acts on and raises the empty ones, so these figures depend on its size.", "Densities of states are of both spins, and are converged to about 5%, except beside narrow peaks and in dips. Those at the Fermi level are averaged over about 0.1 eV, so beside a steep edge they take in its tail.", "The rest of the states lies in shells that aren't named, such as most elements' outer s, or in no orbital, as between the atoms. Most metals' empty p shells aren't projected on, so their neighbours' counts and shares take in part of that weight.", "The empty d shell of Sr is projected on for the shares, and not for the counts.", "The d shells of Sr and Sc are wide enough to take in part of the neighbours' states, so their weight in the filled states and at the Fermi level can be too high.", "The remaining notes are on the crystal's structure and ground state.", "r²SCAN+U can choose the wrong magnetic order, or give one to a crystal that really has none."], "caution": "The crystal's structure or ground state is in some doubt; see the notes after the results.", "structure": {"cell": {"a": 7.88}, "sites": [["Sr", "8c", 0.25, 0.25, 0.25], ["Mn", "4a", 0, 0, 0], ["Sc", "4b", 0.5, 0.5, 0.5], ["O", "24e", 0.2388, 0, 0]], "relaxed_in": "r²SCAN+U (U = 1.7 eV on Mn)", "starting_structure": "a calculated one from the Alexandria database"}, "values": {"filled_shells": {"Mn 3d": {"electrons_per_atom": 4.8, "centre_eV": -3.54, "lower_mark_eV": -4.9, "upper_mark_eV": -0.7}, "Sc 3d": {"electrons_per_atom": 1.3, "centre_eV": -2.66, "lower_mark_eV": -4.2, "upper_mark_eV": -1.1}, "O 2p": {"electrons_per_atom": 5.0, "centre_eV": -2.03, "lower_mark_eV": -4.1, "upper_mark_eV": -0.5}}, "states_at_the_fermi_level_per_eV_per_atom": 0.26, "mean_states_per_eV_per_atom_in_ranges_from_the_fermi_level": {"−1.5 to 0 eV": 0.95, "−0.3 to 0 eV": 0.41, "0 to 0.3 eV": 0.24, "0 to 1.5 eV": 0.067}, "shares_at_the_fermi_level_percent": {"O 2p": 96, "Sr 4d": 2, "the rest": 1}, "states_at_the_fermi_level_per_eV_per_atom_of_its_element": {"Sr 4d": 0.032, "Mn 3d": 0.005, "Sc 3d": 0.009, "O 2p": 0.41}}, "ground_state": {"method": "r²SCAN+U", "program": "our DFT code", "energy_above_hull_meV_per_atom": 22, "magnetic_order": "ferromagnetic"}, "notes_on_the_results": {"notes": ["Within 1.5 eV of the Fermi level the density of states, per eV and atom and averaged over about 0.1 eV, is highest (1.55) at −0.50 eV. It stays above half of that from −1.33 to −0.28 eV. Within 1.5 eV of the Fermi level it is lowest (0.000) at the upper end of that range.", "The remaining notes are on the crystal's structure and ground state.", "The Mn ions lie on a symmetry axis and, by a rough count from the net moment, may have their d level partly filled. Uniform strains that split it led to no clearly lower state, but no run started from a Jahn–Teller distortion that alternates from ion to ion. So r²SCAN+U could have missed a gap that needs such a distortion, or an order of the orbitals or charges.", "The electrons with a U may settle in several states, and this is the lowest that a search found in this cell.", "The crystal comes out as a metal with its U, which suits insulators: a U favours moments, and an order of charges or orbitals that would open a gap can be missed."]}, "run_times": {"this_property": ["Our DFT code, r²SCAN+U single point with density of states, 2 runs (10 atoms, 8×8×8 k-mesh, 15×15×15 k-mesh for the density of states, spin-polarised): 13 to 20 s each on 16 vCPUs (AMD EPYC).", "Of these, the runs added for the analysis of the shells (methods run: r²SCAN+U) used 3.5 vCPU-minutes.", "Of these, the runs added for the analysis of the Fermi level (methods run: r²SCAN+U) used 5.3 vCPU-minutes.", "A calculation may also rest on runs that weren't added for it."]}}